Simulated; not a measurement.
{"formula": "BaSbO(BO3)", "space_group": "Pnma", "property": "point defect", "of": {"defect": "N on O's site", "site": ["O", "8d", 0.2061, 0.5101, 0.3856]}, "method": {"name": "r²SCAN supercell at one k-point, searched from several starting structures in PBEsol, relaxed in VASP, given its energies by single points in our DFT code, corrected for its size, and set against HSE06's band edges", "program": "VASP 6.6.1 for the supercells' structures, with our DFT code for their energies, our DFT code for the band edges and the permittivity, and pydefect 0.10.1 for the correction", "known_error": "Twenty-four acceptors' levels were 0.26 eV from measured ones on average, and mostly too deep, and localised holes were up to 0.8 eV too deep; formation energies were 0.5 eV off for Schottky and Frenkel pairs, nearly all in halides, and a like calculation of neutral oxygen vacancies was 0.8 eV off. All those tests but the oxygen vacancies' had VASP's energies for the supercells, and not our DFT code's. The cells weren't relaxed again in our DFT code, which would usually change the energies only slightly. A capture's relaxation and emission peak are more sensitive to that."}, "notes": ["The remaining notes are on the crystal's structure and ground state.", "The gap in r²SCAN is typically 20 to 30% too narrow, by our tests."], "caution": "Some of these results are doubtful; see the notes after them.", "structure": {"cell": {"a": 8.662, "b": 5.076, "c": 9.824}, "sites": [["Ba", "4c", 0.0063, 0.25, 0.1883], ["Sb", "4c", 0.1964, 0.25, 0.5523], ["B", "4c", 0.298, 0.25, 0.9511], ["O", "4c", 0.3036, 0.25, 0.0908], ["O", "4c", 0.4132, 0.25, 0.5802], ["O", "8d", 0.2061, 0.5101, 0.3856]], "relaxed_in": "r²SCAN", "starting_structure": "a guess, made by putting other elements into another crystal's structure, and relaxing or resizing it with learned potentials"}, "values": {"host_band_gap_eV": 4.83, "stable_charges": [1, 0, -1], "transition_levels": [{"charges": "+1/0", "above_valence_band_eV": null, "below_conduction_band_eV": null}, {"charges": "0/-1", "above_valence_band_eV": 1.78, "below_conduction_band_eV": 3.06, "kind": "hole localised at the defect"}], "formation_energy_with_fermi_level_at_valence_band_top_eV": {"+1": null, "0": 3.05, "-1": 4.83}, "formation_energy_with_fermi_level_in_mid_gap_eV": 2.41, "growth_for_these_energies": {"favours_the_defect": "most", "chemical_potentials_from_elements_at_0_K_eV": {"N": -1.03, "O": -2.52}, "in_equilibrium_with": ["N₂ gas at 1000 K and 1 bar", "elemental Sb", "solid BaB₂O₄ from our own calculations", "solid Ba₃(BO₃)₂ from our own calculations"]}, "unpaired_electrons": {"+1": null, "0": 1, "-1": 0}, "capture_of_a_carrier": {"charge_before": 0, "captures": "electron", "zero_phonon_line_eV": 3.06, "relaxation_energy_eV": 1.23, "mean_phonon_energy_meV": 59, "huang_rhys_factor": 21.0, "classical_barrier_to_nonradiative_capture_eV": 0.68, "emission_peak_if_radiative_eV": 1.83, "emission_width_at_300_K_eV": 0.7}}, "ground_state": {"method": "r²SCAN", "program": "our DFT code", "energy_above_hull_meV_per_atom": 0, "magnetic_order": "none"}, "notes_on_the_results": {"notes": ["Charges from +1 to −1 were calculated, in a supercell of 56 atoms whose images lie 10.0 Å apart. There, at one mean-value k-point, away from Γ, VASP relaxed eleven defect structures with PBEsol, and then, with r²SCAN, the best at each charge that the defect held. A relaxation stops, often at its first step in the second functional, once it is predicted to gain under 4 meV more in the first or 8 meV in the second, and that gain is counted. One that runs out of steps may have up to 50 meV left. The size correction (after Kumagai and Oba) uses a static permittivity of 7 to over 200 by axis. Of three sites it is on the one that is lowest at a charge of −1, by 0.18 and 0.71 eV in PBEsol. Its other charges were started only there, and on another site its levels may differ.", "Aligned by the mean electrostatic potential, HSE06's valence-band top lies 0.50 eV below r²SCAN's, and its conduction-band bottom 0.27 eV above r²SCAN's, whose gap is 4.06 eV with the supercell's settings. These values leave out spin–orbit coupling, which narrows the ground state's gap by 0.02 eV. Unless it is said below, a deep level stays put while those edges move, so its depth changes by that edge's shift.", "The formation energies and levels are from single points in our DFT code with r²SCAN, at the same k-point, on the structures that VASP relaxed: the perfect cell's and the defect's at charges of +1, 0 and −1, and also as the trapped hole distorts it. The elements' energies are our DFT code's too, as the chemical potentials are. The structures, the spins, the orbitals that decide which states count and the relaxation that follows a capture are VASP's. So are r²SCAN's own gap and band edges above, and the energy by which the perfect crystal traps a carrier, which therefore compares only roughly with the energies here.", "The level (+1/0) isn't settled, since if the localised hole comes out too deep, it comes out too near the valence band. At the level (0/−1) the hole is localised on and around one N (one with 1 B, 2 Ba and 1 Sb neighbours). Its energy is taken from the orbital that it empties, in the distorted cell with that orbital filled, since r²SCAN would spread it out, and moves with the valence-band top from r²SCAN to HSE06.", "At a charge of −1, it has 1 B at 1.40 Å and 1 Sb at 2.02 Å, where O had 1 B at 1.38 Å and 1 Sb at 2.10 Å. At a charge of +1, it has 1 B at 1.44 Å and 1 Sb at 1.94 Å, where O had 1 B at 1.38 Å and 1 Sb at 2.10 Å, and lies 0.4 Å off the site. At a charge of 0 the defect has the localised hole. 37% of its orbital is on one N, with 25% on one Sb and 23% in all on two O nearby. The N's bond to B, of 1.40 Å, lengthens by 0.01 Å, its bond to Sb, of 2.02 Å, hardly changes, and its 2 bonds to Ba, of 2.81 to 2.91 Å, lengthen by between 0.05 and 0.26 Å. The N moves 0.23 Å relative to those neighbours. A bond forms between one O and one Sb, which close from 2.79 to 2.28 Å.", "At a charge of 0 the defect can capture an electron from the conduction-band bottom, which frees 3.06 eV. The atoms then move, by 3.9 amu^½ Å in mass-weighted distance, and give 1.23 eV to phonons, so the emission peaks at 1.83 eV. Of that relaxation, 0.60 eV is the correction for the cell's size, mostly for the ions' polarisation beyond it. The motion and its forces are only those within the cell. By the forces that set off that motion, the phonons' mean energy is 59 meV, and so the Huang–Rhys factor is 21. That makes the band 0.63 eV wide at half its height in the cold, and 0.70 eV at 300 K. The two states' parabolas cross 0.68 eV up, which is the classical barrier to capture without light. Any error in HSE06's gap passes into these energies. Stiff modes rule the phonons' mean energy, so the Huang–Rhys factor is a lower bound. The electron is taken from its band's edge, though by this method it first traps itself in this crystal, by 1.17 eV, which would lower the zero-phonon line by as much. In our tests in GaN, this method's emission peaks were 0.15 to 0.9 eV too low.", "By this method a hole also traps itself in the perfect crystal, by 1.02 eV, so no more than the rest of its depth binds it to the defect.", "N₂ and O₂ are taken as no richer than at 1000 K and 1 bar, and all else is at 0 K. With the Fermi level less than 0.01 eV below the conduction-band bottom its energy is below zero, so it would form until it had pushed the Fermi level back.", "Only the nearest neighbours are listed, so longer bonds may be left out. HSE06 often makes so wide a gap too narrow, by a few tenths of an eV or, in the widest, by over 2 eV, so levels may lie further from one edge or both than is given, and one just inside the true gap may be missed. The edges' error also passes into the formation energies of charged states, and of those with a shallow or localised carrier.", "With two or more holes, this defect may have a lower structure than the search found, since the atoms around it can then bond or move in more ways than were tried. So the values that this is likeliest to change aren't given, and the others are for the structures that were found."]}, "run_times": {"this_property": ["Our DFT code, r²SCAN single point (28 atoms, 24 k-points): 21 s on 4 vCPUs (Intel Xeon).", "Our DFT code, HSE06 single point with band energies (28 atoms, 18 k-points, bands at 3 k-points): 99 s on 16 vCPUs (Intel Xeon).", "Our DFT code, r²SCAN single point with band energies (28 atoms, 54 k-points, bands at 4 k-points): 33 s on 4 vCPUs (Intel Xeon).", "Our DFT code, r²SCAN DFPT Γ-point phonons, permittivity and Born charges with their ground state (28 atoms, 24 k-points, further k-points of its own for the field's response): 96 s on 16 vCPUs (Intel Xeon).", "pydefect, finite-size charge corrections, 19 runs: 2 to 7 s each on 4 vCPUs, summing to 81 s.", "Our DFT code, r²SCAN single point, 5 runs (56 atoms, 1 k-point): from 30 s to 58 s (spin-polarised) on 4 vCPUs (Intel Xeon), summing to 3.2 min.", "Our DFT code, r²SCAN single point with band energies (28 atoms, 54 k-points, bands at 12 k-points): 29 s on 4 vCPUs (Intel Xeon).", "Its runs, timed or not, include those on the perfect crystal, and any on an element, but not those behind its hull of competing phases."]}}